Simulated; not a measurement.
{"formula": "RaSeF", "space_group": "C2/m", "property": "relaxed structure and formation energy", "method": {"name": "r²SCAN+rVV10", "program": "dft", "known_error": "On compounds with a large volume per atom in our tests, it missed measured formation enthalpies by 0.06 eV per atom and volumes by 1.7% on average."}, "notes": ["A learned potential took the relaxation's first steps, and DFT finished it. No distortion of lower symmetry was looked for, except any that an order of spins or orbitals brings, so the crystal may be unstable against one.", "The values with spin–orbit coupling rest on a further run, with no atom moved. All the others leave it out.", "The hull is built from a list of measured and predicted phases of these elements, in the same method. Most of those were relaxed by a learned potential and then loosely by DFT, which in a few left the potential's cell as it was.", "The formation energy is relative to bcc Ra, trigonal Se and F₂ molecules.", "Our list of phases has no other structure of this formula, so none was compared.", "Nearly all the compounds of Ra from which the hull is built are copies of like elements' compounds, so a missing competing phase is likelier than usual.", "Radium has no stable isotope, so this crystal is radioactive.", "The gap in r²SCAN+rVV10 is typically 20 to 30% too narrow, by our tests."], "structure": {"cell": {"a": 6.465, "b": 6.562, "c": 7.582, "beta": 104.31}, "sites": [["Ra", "4i", 0.2047, 0, 0.7986], ["Se", "4i", 0.3501, 0, 0.3721], ["F", "4g", 0, 0.2385, 0]], "relaxed_in": "r²SCAN+rVV10", "before_relaxation": {"source": "a guess, made by putting other elements into another crystal's structure, with its cell estimated from like compounds, by learned potentials and a fit to DFT's volumes", "space_group": "C2/m", "cell": {"a": 6.663, "b": 6.6, "c": 7.55, "beta": 105.62}, "sites": [["Ra", "4i", 0.2057, 0, 0.7943], ["Se", "4i", 0.3547, 0, 0.3671], ["F", "4g", 0, 0.237, 0]]}}, "values": {"formation_energy_eV_per_atom": -2.861, "energy_above_hull_meV_per_atom": 0, "cohesive_energy_eV_per_atom": 4.62, "band_gap_eV": 2.03, "gap_is_direct": false, "least_direct_gap_eV": 2.12, "density_g_per_cm3": 6.9, "volume_Å3_per_atom": 25.97, "magnetic_order": "none", "formation_energy_with_spin_orbit_eV_per_atom": -2.859, "band_gap_with_spin_orbit_eV": 2.0, "least_direct_gap_with_spin_orbit_eV": 2.09, "dimensions_of_bonding": 3, "is_polar": false, "nearest_neighbours_Å": {"Se–Se": 2.38, "Ra–F": 2.74}, "neighbours": {"Ra": "4 F at 2.74 Å and 5 Se at 3.43 to 3.58 Å [1 more Se at 4.22 Å]", "Se": "1 Se at 2.38 Å and 5 Ra at 3.43 to 3.58 Å", "F": "4 Ra at 2.74 Å"}, "lowest_mixture_of_other_formulas": [{"formula": "RaF2", "space_group": "Fm-3m", "share_of_atoms": 0.5, "formation_energy_eV_per_atom": -4.109}, {"formula": "RaSe3", "space_group": "P-42_1m", "share_of_atoms": 0.333, "formation_energy_eV_per_atom": -1.217, "structure_is_by_analogy": true}, {"formula": "RaSe", "space_group": "Fm-3m", "share_of_atoms": 0.167, "formation_energy_eV_per_atom": -2.251, "structure_is_by_analogy": true}], "energy_above_that_mixture_meV_per_atom": -26}, "notes_on_the_results": {"notes": ["Through its 5 Se and 4 F, Ra shares faces with 4 Ra, edges with 8 Ra, and corners with 4 Ra.", "The relaxed crystal is itself among the listed phases, one built by analogy with a form of BaSF.", "No moments survive from a start with parallel spins.", "The band gap is indirect, from the zone-boundary point k = (1, 0, −0.5) to a point near k = (0.2, 0, 0.25). The least direct gap lies at a point near k = (0.65, 0, −0.38). Here k is in the reciprocal axes of the conventional cell."]}, "run_times": {"relaxation_and_ground_state": ["The learned potential PET-MAD, first guess at the structure, which DFT may not use (6 atoms): 11 s on 4 vCPUs (AMD EPYC).", "r²SCAN+rVV10 single point, 3 runs (6 atoms): from 19 s (36 k-points) to 38 s (60 k-points, spin-polarised) on 4 vCPUs (Intel Xeon), summing to 90 s.", "r²SCAN+rVV10 relaxation (6 atoms, 60 k-points, 8 steps): 2.0 min on 4 vCPUs (Intel Xeon).", "r²SCAN+rVV10 single point with band energies, 3 runs (6 atoms, 60 k-points): from 19 s (bands at 15 k-points) to 33 s (bands at 150 k-points) on 4 vCPUs (Intel Xeon), summing to 74 s.", "r²SCAN+rVV10+SOC single point with band energies (6 atoms, 36 k-points, bands at 13 k-points): 32 s on 16 vCPUs (Intel Xeon).", "Together these used 28 vCPU-minutes."]}}